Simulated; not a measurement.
{"material": "amorphous As₃₁Ge₉Te₆₀", "family": "selector and phase-change alloys", "design": {"base": "Te", "second": "Ge", "second_percent": 9, "third": "As", "third_percent": 31, "fourth": null, "fourth_percent": 0}, "nominal_atomic_percent": {"As": 31.0, "Ge": 9.0, "Te": 60.0}, "method": "One cell of this glass, which learned potentials quenched from the melt and DFT then relaxed. One cell's values scatter about the glass's. The melts were cooled under a load, which was chosen to bring six trial glasses near their measured densities. So fast a quench leaves more disorder than a real glass has, and the composition may really crystallise or unmix. VASP then calculated the cells in r²SCAN+rVV10 at one k-point, without spin. A cell counts as relaxed if no force is over 0.15 eV/Å. A learned potential proposes how the ions follow a strain or a field, and directions in which it slides are pinned. That can leave one cell's modulus a fifth too high. The moduli are Voigt's averages, an upper bound. Neighbours are counted within 0.4 Å of the sum of their covalent radii but not across four-membered rings, and their means are over the atoms. The mean bond length averages each kind of bond's median. The formation energy is from the elements' crystals and molecules, whose runs had their own cutoff and k-meshes, with no correction. The electrons' responses are plain r²SCAN's. The spectrum is of independent electrons on a finer mesh, with the empty bands raised by HSE06's shift. Tauc's line is fitted where α is 100,000 to 400,000 per cm. The index is at 1550 nm, from that spectrum alone. The index leaves out the defects' absorption, below the Tauc gap or under 0.25 eV in r²SCAN. A nearly gapless cell's index can be a fifth from the others'.", "check_against_measurements": {"summary": "Against measurements on chalcogenide films and glasses, this method's mean error, and its root-mean-square error in a change, were: density 3% low and 4% (32 cases, and 1 with no value); Young's modulus 14% low and 20% (32 cases); index 7% high and 11% (18 cases); dielectric constant κ 4% high and 24% (8 cases, and 2 with no value); Tauc gap 22% low and 29% (27 cases). Over amorphous materials of all sorts, they were 1% high and 2% for 50 bond lengths, and 1% high and 13% for 53 coordination numbers. Between like materials the Tauc gap did no better than predicting no change. There were too few cases to judge dielectric constant κ. No formation energy or thermal conductivity was compared.", "properties": {"density": {"bar": "met", "least_change_taken_as_resolved": "10%"}, "Young's modulus": {"bar": "missed, with an error in a change of 20%, against a bar of 13% and 44% for predicting no change", "least_change_taken_as_resolved": "22%"}, "refractive index": {"bar": "missed, with an error in a change of 11%, against a bar of 3.5% and 22% for predicting no change", "least_change_taken_as_resolved": "13%"}, "mean bond length": {"bar": "missed, with an error in a change of 2.7% among films, against a bar of 2% and 22% for predicting no change", "least_change_taken_as_resolved": "4%"}, "mean coordination number": {"bar": "missed, with an error in a change of 13% (15% among films), against a bar of 10% and 69% for predicting no change", "least_change_taken_as_resolved": "17%"}}, "failed": {"Tauc gap, between like materials": "an error in a change of 29%, against a bar of 9% and 24% for predicting no change"}}, "atoms_in_the_cell": {"As": 30, "Ge": 9, "Te": 59}, "density_g_per_cm3": 5.412, "youngs_modulus_gpa": 21.458, "mean_coordination": 2.531, "mean_bond_length_angstrom": 2.647, "formation_energy_ev_per_atom": 0.099, "refractive_index": 4.277, "tauc_gap_ev": 0.735, "bulk_modulus_gpa": 16.604, "shear_modulus_gpa": 8.352, "hse06_gap_between_levels_at_gamma_ev": 0.292, "failures": ["It gave no response to a field. Its gap in r²SCAN is under 0.25 eV, which is too narrow for a finite field."], "structure_from_the_learned_potential": {"cubic_cell_side_angstrom": 14.62, "positions_angstrom": {"As": [[4.767, 4.743, 5.625], [10.533, 6.477, 14.265], [13.27, 4.295, 1.741], [8.859, 0.417, 6.207], [11.347, 8.231, 12.72], [14.494, 11.662, 1.7], [9.895, 3.583, 3.587], [5.43, 5.052, 9.139], [12.152, 14.203, 9.551], [6.137, 3.072, 4.365], [6.68, 1.801, 8.582], [2.97, 7.185, 6.847], [7.652, 6.208, 3.867], [13.282, 1.731, 3.577], [2.133, 7.749, 4.582], [1.363, 5.242, 12.957], [13.601, 12.369, 3.97], [6.851, 14.49, 10.83], [10.063, 11.542, 2.201], [1.818, 4.216, 3.571], [9.032, 9.34, 1.579], [7.601, 3.975, 9.427], [8.181, 12.276, 3.653], [1.229, 10.918, 10.784], [10.626, 12.521, 10.601], [1.292, 13.233, 8.442], [3.608, 5.92, 3.677], [6.242, 13.249, 12.88], [4.563, 11.61, 12.123], [2.7, 3.381, 5.793]], "Ge": [[14.034, 8.402, 8.841], [9.278, 14.507, 11.235], [14.348, 0.202, 7.311], [7.001, 12.73, 9.096], [7.628, 8.627, 3.486], [7.47, 2.471, 6.363], [13.615, 0.345, 0.478], [4.704, 7.386, 1.591], [7.327, 10.641, 0.372]], "Te": [[3.226, 4.966, 0.11], [13.997, 2.65, 8.257], [1.683, 9.255, 12.795], [13.038, 8.34, 2.256], [10.255, 6.113, 4.14], [8.524, 9.163, 5.871], [13.975, 6.309, 10.41], [11.19, 5.786, 9.95], [3.25, 2.55, 2.113], [7.279, 3.193, 12.486], [2.26, 10.6, 1.802], [11.563, 10.622, 4.156], [5.373, 9.522, 13.668], [13.324, 10.504, 10.191], [10.867, 3.387, 1.149], [13.516, 6.447, 0.19], [2.514, 14.53, 10.389], [8.783, 4.596, 7.128], [4.099, 2.081, 8.564], [7.791, 6.871, 14.201], [12.109, 13.559, 7.032], [1.556, 5.061, 7.505], [11.84, 14.517, 2.312], [0.985, 12.975, 12.397], [12.273, 9.948, 14.426], [6.469, 12.686, 1.708], [2.783, 11.722, 4.939], [0.65, 0.565, 4.883], [11.659, 2.687, 5.372], [9.85, 0.133, 13.756], [8.616, 0.249, 3.632], [9.353, 11.592, 8.524], [12.623, 13.805, 12.973], [14.033, 2.501, 11.022], [14.324, 6.722, 4.594], [5.092, 4.894, 11.77], [5.194, 10.956, 9.64], [3.215, 13.859, 6.822], [0.318, 10.893, 5.719], [10.353, 8.63, 9.099], [1.191, 13.917, 1.349], [8.99, 11.515, 13.142], [10.458, 1.64, 9.719], [5.908, 8.36, 6.801], [4.572, 1.001, 4.09], [6.128, 1.949, 0.046], [5.144, 9.295, 3.538], [12.209, 8.002, 7.025], [4.268, 0.293, 13.533], [6.589, 13.623, 6.642], [8.871, 8.962, 12.018], [14.412, 2.78, 14.533], [2.346, 7.042, 11.214], [1.876, 9.087, 8.225], [6.211, 7.561, 9.438], [10.853, 4.563, 12.471], [2.093, 3.237, 11.435], [2.092, 7.805, 1.231], [7.275, 4.981, 1.588]]}}, "structure_relaxed_by_dft": {"cubic_cell_side_angstrom": 14.736, "positions_angstrom": {"As": [[4.745, 4.784, 5.627], [10.53, 6.427, 14.333], [13.207, 4.2, 1.784], [8.855, 0.541, 6.235], [11.423, 8.196, 12.804], [0.06, 11.654, 1.557], [9.925, 3.749, 3.739], [5.572, 5.156, 9.42], [12.282, 14.305, 9.597], [6.107, 3.142, 4.297], [6.615, 1.796, 8.576], [3.029, 7.143, 6.95], [7.789, 6.365, 3.962], [13.279, 1.789, 3.592], [2.174, 7.8, 4.709], [1.306, 5.267, 13.131], [13.844, 12.326, 3.823], [6.953, 14.616, 10.912], [10.233, 11.653, 2.179], [1.694, 4.275, 3.614], [9.128, 9.417, 1.682], [7.684, 3.903, 9.521], [8.402, 12.494, 3.658], [1.162, 11.05, 10.787], [10.715, 12.634, 10.638], [1.362, 13.502, 8.488], [3.543, 5.935, 3.738], [6.366, 13.353, 12.963], [4.641, 11.73, 12.229], [2.684, 3.38, 5.794]], "Ge": [[14.265, 8.43, 8.893], [9.378, 14.628, 11.328], [14.438, 0.296, 7.39], [7.075, 12.893, 9.12], [7.652, 8.805, 3.597], [7.365, 2.542, 6.353], [13.694, 0.258, 0.496], [4.643, 7.291, 1.701], [7.493, 10.729, 0.355]], "Te": [[3.16, 4.988, 0.21], [14.036, 2.727, 8.351], [1.789, 9.383, 12.772], [13.098, 8.375, 2.124], [10.423, 6.312, 4.04], [8.42, 9.521, 5.996], [14.333, 6.353, 10.52], [11.504, 5.695, 9.896], [3.132, 2.627, 2.072], [7.348, 3.262, 12.815], [2.475, 10.694, 1.86], [11.771, 10.683, 4.101], [5.448, 9.687, 13.809], [13.353, 10.478, 10.264], [10.748, 3.392, 1.298], [13.536, 6.362, 0.174], [2.717, 0.12, 10.303], [8.591, 4.709, 7.185], [4.037, 2.244, 8.796], [7.87, 7.032, 14.322], [12.246, 13.64, 7.082], [1.603, 5.001, 7.636], [11.881, 14.608, 2.342], [0.986, 12.882, 12.637], [12.232, 9.96, 14.547], [6.567, 12.689, 1.796], [2.904, 11.903, 4.987], [0.595, 0.782, 4.971], [11.754, 2.809, 5.423], [10.007, 0.075, 13.861], [8.748, 0.384, 3.642], [9.398, 11.736, 8.589], [12.798, 13.697, 13.138], [13.988, 2.527, 11.141], [14.498, 6.741, 4.555], [5.196, 4.978, 12.036], [5.238, 11.165, 9.715], [3.167, 14.166, 6.724], [0.441, 10.935, 5.656], [10.564, 8.214, 8.991], [1.195, 14.025, 1.375], [9.167, 11.597, 13.209], [10.537, 1.599, 9.721], [5.916, 8.381, 6.927], [4.646, 1.017, 3.962], [6.178, 1.912, 0.161], [5.11, 9.278, 3.606], [12.571, 7.65, 7.014], [4.384, 0.233, 13.666], [6.63, 13.821, 6.646], [8.981, 9.036, 12.051], [14.31, 2.757, 14.622], [2.457, 7.007, 11.389], [2.009, 9.128, 8.326], [6.388, 7.647, 9.578], [10.604, 4.671, 12.358], [1.915, 3.114, 11.689], [2.051, 7.984, 1.256], [7.255, 5.213, 1.671]]}}, "run_times": ["melt and quench on a learned NEP in LAMMPS, and an anneal on PET-MAD-S 1.6, 6 runs (98 to 102 atoms): 755 to 1,048 s each on 4 vCPUs (AMD EPYC, Intel Xeon).", "r²SCAN+rVV10 relaxation in VASP, 6 runs (98 to 102 atoms): 772 to 2,384 s each on 16 vCPUs (AMD EPYC).", "r²SCAN response to a field in VASP (98 atoms): 8,308 s on 16 vCPUs (AMD EPYC).", "r²SCAN+rVV10 force constants in VASP (98 atoms): 621 s on 16 vCPUs (AMD EPYC).", "r²SCAN+rVV10 elastic constants in VASP, 6 runs (98 to 102 atoms): 860 to 2,041 s each on 16 vCPUs (AMD EPYC, Intel Xeon).", "HSE06 levels in VASP, 4 runs (98 to 102 atoms): 167 to 259 s each on 16 vCPUs (AMD EPYC, Intel Xeon).", "r²SCAN optical spectrum in VASP, 4 runs (98 to 102 atoms): 778 to 1,015 s each on 16 vCPUs (AMD EPYC).", "r²SCAN response to a field in VASP, with no result, 3 runs: 141 to 9,679 s each on 16 vCPUs (AMD EPYC)."]}